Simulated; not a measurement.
{"formula": "Rb2EuCl4", "space_group": "I4/mmm", "property": "relaxed structure and formation energy", "method": {"name": "r²SCAN+rVV10", "program": "dft"}, "notes": ["A learned potential took the relaxation's first steps, and DFT finished it. No distortion of lower symmetry was looked for, except any that an order of spins or orbitals brings, so the crystal may be unstable against one.", "The hull is built from a list of measured and predicted phases of these elements, in the same method. Most of those were relaxed by a learned potential and then loosely by DFT, which in a few left the potential's cell as it was.", "A label such as Cl1 counts that element's sites, in the structure's order.", "The formation energy is relative to bcc Rb, distorted bcc Eu (antiferromagnetic in r²SCAN+rVV10) and Cl₂ molecules.", "Our list of phases has no other structure of this formula, so none was compared.", "r²SCAN can make the volume of a compound of divalent Eu 5% too small.", "r²SCAN+rVV10 can choose the wrong magnetic order, or give one to a crystal that really has none."], "caution": "Some of these results are doubtful; see the notes after them.", "values": {"formation_energy_eV_per_atom": -2.454, "energy_above_hull_meV_per_atom": 81, "cohesive_energy_eV_per_atom": 3.78, "band_gap_eV": 0.77, "gap_is_direct": true, "least_direct_gap_eV": 0.77, "density_g_per_cm3": 3.08, "volume_Å3_per_atom": 35.79, "magnetic_order": "ferromagnetic", "kind_of_order_is_decided_in_this_method": false, "net_moment_μB_per_formula_unit": 7.0, "dimensions_of_bonding": 3, "is_polar": false, "nearest_neighbours_Å": {"Eu–Cl": 2.75, "Rb–Cl": 3.15}, "neighbours": {"Rb": "9 Cl (1 at 3.15, 4 at 3.59 and 4 at 3.93 Å)", "Eu": "6 Cl (4 at 2.75 and 2 at 2.81 Å) [EuCl₆ octahedron]", "Cl1": "2 Eu at 2.75 Å (180° apart) and 4 Rb at 3.59 Å", "Cl2": "1 Eu at 2.81 Å and 5 Rb (1 at 3.15 and 4 at 3.93 Å)"}, "lowest_mixture_of_other_formulas": [{"formula": "RbEu2Cl5", "space_group": "P2_1/c", "share_of_atoms": 0.571, "formation_energy_eV_per_atom": -2.725, "structure_is_from": "the Materials Project"}, {"formula": "RbCl", "space_group": "Pm-3m", "share_of_atoms": 0.429, "formation_energy_eV_per_atom": -2.282, "structure_is_from": "the Materials Project"}], "energy_above_that_mixture_meV_per_atom": 81}, "structure": {"cell": {"a": 5.51, "c": 16.507}, "sites": [["Rb", "4e", 0, 0, 0.3609], ["Eu", "2a", 0, 0, 0], ["Cl", "4c", 0, 0.5, 0], ["Cl", "4e", 0, 0, 0.17]], "relaxed_in": "r²SCAN+rVV10", "before_relaxation": {"source": "a calculated one from the Open Quantum Materials Database", "space_group": "I4/mmm", "cell": {"a": 5.469, "c": 16.751}, "sites": [["Rb", "4e", 0, 0, 0.3559], ["Eu", "2a", 0, 0, 0], ["Cl", "4c", 0, 0.5, 0], ["Cl", "4e", 0, 0, 0.1663]]}}, "notes_on_the_results": {"notes": ["Through its 6 Cl, Eu shares corners with 4 Eu (Eu–Cl–Eu 180°). That count leaves out Rb.", "The RbCl in the mixture lies 5 meV per atom below its usual form, which is in space group Fm-3m (COD 9009736).", "The relaxed crystal is itself among the listed phases, one from OQMD.", "The magnetic order is undecided, since the lowest states are too close to rank with confidence.", "The band gap is direct, at Γ. Both edges of the gap belong to the majority spin. r²SCAN puts europium's filled 4f states too high, so the real gap may be much wider than r²SCAN's."], "on_the_method": {"known_error": "On compounds with a large volume per atom in our tests, it missed measured formation enthalpies by 0.06 eV per atom and volumes by 1.7% on average. Its competing phases and elements may have used any of our builds. Put on one zero, their energies agreed within 0.13 meV per atom in nine of ten, but about one magnetic run in fifty ended in another state."}}, "run_times": {"relaxation_and_ground_state": ["The learned potential PET-OMat, first guess at the structure, which DFT may not use (7 atoms): 9 s on 4 vCPUs (AMD EPYC).", "r²SCAN+rVV10 single point, 5 runs (spin-polarised): from 8 s (7 atoms, 72 k-points, light settings) to 29 s (14 atoms, 36 k-points, light settings) on 4 vCPUs (Intel Xeon), summing to 99 s.", "r²SCAN+rVV10 single point (7 atoms, 256 k-points, spin-polarised): 3 s on one H100 GPU.", "r²SCAN+rVV10 relaxation, 4 runs (spin-polarised): from 20 s (7 atoms, 200 k-points, 2 steps) to 39 s (14 atoms, 100 k-points, 2 steps) on 4 vCPUs (Intel Xeon), summing to 1.9 min.", "r²SCAN+rVV10 single point with band energies, 2 runs (7 atoms, 200 k-points, spin-polarised): 16 s (bands at 3 k-points) and 45 s (bands at 61 k-points) on 4 vCPUs (Intel Xeon).", "Together these used 19 vCPU-minutes and 3 s of an H100."]}}